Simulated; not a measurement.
{"formula": "Sb2AsS4Cl", "space_group": "C2/m", "property": "orbital make-up of the electronic states", "method": {"name": "r²SCAN+rVV10, with Löwdin's projections of the states", "program": "our DFT code", "known_error": "In our tests on 61 crystals, our DFT code and VASP agreed within 0.05 eV on a centre and 1 point on a share nine times in ten, but another choice of orbitals often changes a share by 10 to 60% of itself, and typically moves a centre by 0.1 eV, or by 0.3 for an early metal's d and 0.7 for a metal's p."}, "notes": ["Our DFT code projects the states on free atoms' orbitals, made orthogonal by Löwdin's method, and our own script averages over energy, so counts and shares are approximate.", "A shell's centre is the mean energy of the middle 80% of its filled states, over all its element's atoms, and its marks are the means around their 10% and 90% points. Its count includes its share of the bonds, so a formally empty shell has one too.", "Energies are from the valence-band top, and states are counted down to −17 eV. A shell may have gaps between its marks, so its centre is a mean and needn't be a level. Weight in a distant band can pull a mark far out, and the centre too.", "The shares of the highest filled and the lowest empty state are means over any states that are degenerate with them. Those within 0.3 eV can differ, since a flatter band nearby can outweigh that state.", "The rest of the states lies in shells that aren't named, such as most elements' outer s, or in no orbital, as between the atoms.", "These states are calculated without spin–orbit coupling, which would split Sb 5p.", "The remaining notes are on the crystal's structure and ground state.", "Without spin–orbit coupling, a narrow gap in r²SCAN+rVV10 of a compound of Sb, Te, Hg or Tl can be too wide as well as too narrow."], "values": {"filled_shells": {"Sb 5s": {"electrons_per_atom": 1.9, "centre_eV": -8.23, "lower_mark_eV": -13.5, "upper_mark_eV": -1.4}, "Sb 5p": {"electrons_per_atom": 2.4, "centre_eV": null, "lower_mark_eV": null, "upper_mark_eV": -1.6}, "As 4s": {"electrons_per_atom": 2.0, "centre_eV": -9.8, "lower_mark_eV": -14.8, "upper_mark_eV": -0.9}, "As 4p": {"electrons_per_atom": 2.5, "centre_eV": null, "lower_mark_eV": null, "upper_mark_eV": -2.5}, "S 3p": {"electrons_per_atom": 4.5, "centre_eV": -2.93, "lower_mark_eV": null, "upper_mark_eV": -0.8}, "Cl 3p": {"electrons_per_atom": 5.5, "centre_eV": -2.66, "lower_mark_eV": -4.6, "upper_mark_eV": -1.4}}, "shares_within_0.3_eV_of_the_valence_band_top_percent": {"S 3p": 68, "As 4s": 8, "Sb 5s": 8, "Cl 3p": 6, "Sb 5p": 5, "As 4p": 1, "the rest": 3}, "shares_within_0.3_eV_of_the_conduction_band_bottom_percent": {"As 4p": 57, "Cl 3p": 10, "S 3p": 9, "Sb 5p": 8, "Sb 5s": 1, "the rest": 14}, "shares_of_the_highest_filled_state_percent": {"S 3p": 74, "Sb 5s": 11, "As 4s": 6, "Sb 5p": 4, "Cl 3p": 2, "As 4p": 1, "the rest": 3}, "shares_of_the_lowest_empty_state_percent": {"As 4p": 59, "S 3p": 8, "Cl 3p": 8, "Sb 5p": 7, "Sb 5s": 2, "the rest": 15}}, "structure": {"cell": {"a": 20.111, "b": 3.768, "c": 11.553, "beta": 119.38}, "sites": [["Sb", "4i", 0.0429, 0, 0.2686], ["Sb", "4i", 0.2967, 0, 0.4049], ["As", "4i", 0.3389, 0, 0.0629], ["S", "4i", 0.0979, 0, 0.5159], ["S", "4i", 0.2028, 0, 0.8511], ["S", "4i", 0.3196, 0, 0.635], ["S", "4i", 0.4611, 0, 0.2843], ["Cl", "4i", 0.1039, 0, 0.035]], "relaxed_in": "r²SCAN+rVV10", "starting_structure": "a calculated one from the Open Quantum Materials Database"}, "ground_state": {"method": "r²SCAN+rVV10", "program": "our DFT code", "energy_above_hull_meV_per_atom": 50, "magnetic_order": "none"}, "notes_on_the_results": {"notes": ["Part of Sb 5p lies far down, among the s bands, which pull its lower mark down to −12.6 eV, and can pull its centre too, which comes out at −4.56 eV, so neither is given as a value.", "Part of As 4p lies far down, among the s bands, which pull its lower mark down to −13.0 eV, and can pull its centre too, which comes out at −5.11 eV, so neither is given as a value.", "Part of S 3p lies far down, among the s bands, which pull its lower mark down to −6.6 eV, so that isn't given as a value."]}, "run_times": {"this_property": ["Our DFT code, r²SCAN+rVV10 single point with density of states (16 atoms, 7×7×7 k-mesh, 16×16×16 k-mesh for the density of states): 7.2 min on 16 vCPUs (Intel Xeon)."]}}